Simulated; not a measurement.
{"formula": "InNpI6", "space_group": "C2", "property": "refractive index and optical absorption", "method": {"name": "r²SCAN+rVV10 by independent particles, moved to HSE06's gap, without excitons, local fields, phonons or spin–orbit coupling", "program": "dft", "known_error": "We have no test on magnets, and in our tests on 54 other crystals with direct gaps over 1.2 eV, it missed the refractive index measured below the gap by 3% on average."}, "notes": ["Spin–orbit coupling, which is left out, splits a partly filled f shell, and may change the gap and this spectrum markedly.", "The onsets share the error of HSE06's gap. We have no test on such magnets, and in our tests on four magnetic dioxides of actinides HSE06 missed the measured gap by 0.3 eV on average.", "The remaining notes are on the crystal's structure and ground state.", "A partly filled 5f shell has several states in r²SCAN, and a calculation can end in one that is up to 0.1 eV per atom above the lowest, with another gap and another ranking of the magnetic orders.", "The ground state's moments on neptunium are the spins alone, without the orbital moments that spin–orbit coupling brings. The real moments on neptunium, and their order, may be quite different, or they may vanish.", "r²SCAN puts the filled 5f levels of neptunium too high and the empty ones too low, so the real gap may be much wider than r²SCAN's, as it was by 1.5 to 2 eV in our tests of three dioxides.", "With spin–orbit coupling a gap in r²SCAN+rVV10 is usually too narrow, so it needn't be nearer the real one than the gap without.", "r²SCAN+rVV10 can choose the wrong magnetic order, or give one to a crystal that really has none."], "caution": "The crystal's structure or ground state is in some doubt; see the notes after the results.", "structure": {"cell": {"a": 7.48, "b": 13.081, "c": 7.348, "beta": 109.66}, "sites": [["In", "2a", 0, 0, 0], ["Np", "2a", 0, 0.3325, 0], ["I", "4c", 0.2402, 0.1576, 0.254], ["I", "4c", 0.2378, 1.0025, 0.7546], ["I", "4c", 0.2392, 0.842, 0.253]], "relaxed_in": "r²SCAN+rVV10", "starting_structure": "a calculated one from the Open Quantum Materials Database"}, "values": {"refractive_index_at_long_wavelengths": 2.17, "electronic_permittivity": 4.73, "refractive_index_at_589_nm": 2.51, "refractive_index_at_589_nm_by_polarisation": {"nearly perpendicular to the ab plane": 2.28, "at 30° from a": 2.46, "at 29° from b": 2.76}, "birefringence_at_long_wavelengths": 0.104, "birefringence_at_589_nm": 0.48, "abbe_number": null, "onset_of_direct_absorption_at_1_per_μm_eV": 2.09, "onset_above_band_gap_eV": 0.1, "onset_of_direct_absorption_at_10_per_μm_eV": 2.32, "direct_absorption_at_589_nm_per_μm": 1.4, "efficiency_of_an_ideal_solar_cell_0.5_μm_thick_by_direct_absorption_percent": 15.5}, "ground_state": {"method": "r²SCAN+rVV10", "program": "dft", "energy_above_hull_meV_per_atom": 25, "magnetic_order": "antiferromagnetic"}, "notes_on_the_results": {"notes": ["Every transition is moved up by 1.01 eV, which makes the least direct gap 2.06 eV, as in HSE06. The band gap in HSE06 is 1.99 eV, and without phonons nothing is absorbed between the two.", "The transition across r²SCAN+rVV10's least direct gap is weak: its Kane energy 2|p|²/m is 0.01 eV, as a mean over polarisations. The first transition at that point whose mean Kane energy is 1 eV or more lies 2.22 eV higher.", "Some polarisation reaches 1 per μm at 2.07 eV, and at 2.19 eV all of them do, a spread of 0.11 eV. The first polarisation lies at 43° from b and the last at 42° from c, 89° apart.", "Up to 9 eV, the mean ε₂, smoothed by 0.1 eV, has peaks of 1.9 at 2.4 eV, 3.4 at 4.2 eV, 6.8 at 5.8 eV and 8.2 at 7.5 eV.", "Light of 589 nm lies above the direct gap, so the index there is the real part of a complex one, which we haven't tested and which can change fast with the wavelength. The mean index doesn't rise from 656 nm to 486, where it is 2.34 and 1.99, so it has no Abbe number.", "Sunlight (AM1.5G) offers 14.7 mA/cm² above the band gap of 1.99 eV, of which a film 500 nm thick on a mirror, with no reflection at its front, absorbs 10.0 by direct transitions. With only the radiative loss of a perfect absorber with that gap, a film's efficiency would be 15.5%.", "In a magnet one shift for all transitions is crude, and those within an ion's own shell, which colour many such crystals, are missing. Its magnetic order, with its orbitals, has less symmetry than the given structure, and so adds to any difference between polarisations. Domains, or warmth, would average that part out. Local fields would lower the index and the absorption most for light polarised perpendicular to its layers. In our tests on four layered semiconductors, that index less the one within the layers was 0.2 to 0.6 too high, so a large birefringence may be half the real one, and a small one many times too small or of the wrong sign. With Np, spin–orbit coupling could lower the edge by anything from almost nothing to about 1.2 eV, and no value from this spectrum is corrected for that. If p, d or f levels of Np and I form a band edge, spin–orbit coupling mixes them, which can brighten a weak or forbidden transition, though not one that parity forbids, and can shrink the spread between polarisations. r²SCAN+rVV10 misplaces the f levels of Np, so the transitions from or to them are unreliable.", "The remaining notes are on the crystal's structure and ground state.", "In its magnetic order, a distortion strains the crystal by up to 0.7% and shifts atoms by up to 0.03 Å, which is averaged out in the structure that is given."]}, "run_times": {"this_property": ["HSE06 single point with band energies, 2 runs (16 atoms, 12 k-points, bands at 8 k-points, spin-polarised): 21 to 25 min each on 32 vCPUs (Intel Xeon).", "PBEsol+U single point, 2 runs (16 atoms, 4 k-points, spin-polarised): 30 s to 6.4 min each on 4 vCPUs (Intel Xeon).", "PBEsol+U search for the lowest filling of the orbitals (16 atoms, 4 k-points, spin-polarised, light settings): 6.0 min on 4 vCPUs (Intel Xeon).", "r²SCAN+rVV10 single point with independent-particle optics (16 atoms, 96 k-points, 136 empty bands, k·p interpolation between the k-points, spin-polarised): 2.3 h on 16 vCPUs (Intel Xeon).", "r²SCAN+rVV10 single point with independent-particle optics (16 atoms, 96 k-points, 1 k-point for the optics, 53 empty bands, spin-polarised): 21 min on 32 vCPUs (Intel Xeon).", "Together these used 74 vCPU-hours."]}}